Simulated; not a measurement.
{"formula": "Y3MgFe8", "space_group": "R3m", "property": "magnetic ground state among collinear orders", "method": {"name": "r²SCAN", "program": "dft", "known_error": "On metals of V to Ni other than oxides and halides in our tests, it told rightly whether a magnet has a net moment or is an antiferromagnet in 82 of 96, made strong magnets' net moments 14% too large on average, and gave moments to 13 of 22 that have no magnetic order. Its competing phases and elements may have used any of our builds. Put on one zero, their energies agreed within 0.13 meV per atom in nine of ten, but about one magnetic run in fifty ended in another state."}, "notes": ["The moments are spins alone, and a site's is that within a sphere whose radius is about 0.4 of its atom's shortest bond.", "A label such as Y1 counts that element's sites, in the structure's order.", "Moments that are too large can reverse the polarisation's sign, as they do in iron.", "r²SCAN puts the magnetic metals Cr, Fe and Co too low in energy beside many of their compounds, so one that has been made can seem unstable, most of all where that element is among its competing phases.", "In our tests r²SCAN made most magnetic metals' net moments too large, a few by over half. A weak moment can be several times too large, and even a large one may not be real."], "caution": "Some of these results are doubtful; see the notes after them.", "structure": {"cell": {"a": 5.16, "c": 25.255}, "sites": [["Y", "3a", 0, 0, 0], ["Y", "3a", 0, 0, 0.1264], ["Y", "3a", 0, 0, 0.5049], ["Mg", "3a", 0, 0, 0.6284], ["Fe", "3a", 0, 0, 0.3155], ["Fe", "3a", 0, 0, 0.8147], ["Fe", "9b", 0.1654, 0.8346, 0.3972], ["Fe", "9b", 0.1665, 0.8335, 0.899]], "relaxed_in": "r²SCAN", "starting_structure": "a calculated one from the Alexandria database"}, "values": {"magnetic_order": "ferrimagnetic", "kind_of_order_is_decided_in_this_method": true, "net_moment_μB_per_formula_unit": 16.54, "magnetisation_T": 0.99, "site_moments_μB": {"Y1": -0.42, "Y2": -0.54, "Y3": -0.48, "Mg": -0.2, "Fe1": 2.62, "Fe2": 2.63, "Fe3": 2.61, "Fe4": 2.66}, "spin_polarisation_at_fermi_level_percent": -61, "list_of_orders": [{"order": "parallel spins on Fe1, Fe2, Fe3 and Fe4 with Y2 opposed", "energy_meV_per_magnetic_atom": 0}, {"order": "spins opposed in none of the Fe1–Fe3 pairs at 2.54 Å, all of the Fe1–Fe4 pairs at 2.58 Å, none of the Fe2–Fe4 pairs at 2.60 Å and none of the Fe2–Fe3 pairs at 2.60 Å", "energy_meV_per_magnetic_atom": 16.0}, {"order": "spins opposed in all of the Fe1–Fe3 pairs at 2.54 Å, none of the Fe1–Fe4 pairs at 2.58 Å, none of the Fe2–Fe4 pairs at 2.60 Å and none of the Fe2–Fe3 pairs at 2.60 Å", "energy_meV_per_magnetic_atom": 40}]}, "ground_state": {"method": "r²SCAN", "program": "dft", "energy_above_hull_meV_per_atom": 89}, "notes_on_the_results": {"notes": ["By their coarse meshes of k-points, the list's energies can be several meV off.", "The polarisation is averaged over about 0.1 eV, and is negative since it favours the minority spin.", "This is the lowest state found from 20 collinear starts. The list's distances and energies, per Fe, are from rougher runs with fewer k-points, on the structure relaxed from parallel spins. With the two compared states relaxed and with the full k-points, the best other state whose large spins aren't parallel lies 9.5 meV per Fe higher. The best other state turns over less often than the simplest orders do, as with two layers up and two down, or unevenly, as with one spin in four. Against parallel spins, the lowest of the simplest lies at +73 meV per Fe with the full k-points. The list leaves out further states, from +64 up."]}}